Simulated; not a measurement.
{"material": "amorphous Ti₅₆Zr₃₂Al₁₂", "nominal_atomic_percent": {"Al": 12.0, "Ti": 56.0, "Zr": 32.0}, "how_its_cells_were_made": "The learned potential PET-MAD-S 1.6 cooled 6 melts of about 100 atoms (starting temperature 1900 to 2200 K) at 24 to 190 K/ps, with its pressure corrected to DFT's, to 45% of their starting temperature, and then to 300 K in a few ps. VASP, in r²SCAN at one k-point, without spin, then relaxed each glass's atoms and volume at 0 K. So fast a quench leaves more disorder than a real glass has, and the composition may really crystallise or unmix.", "cells": 6, "density": {"method": "The volume that VASP's r²SCAN gave after the learned potential's quench.", "known_error": "Against 31 measured amorphous metals it was 3% high on average, and its root-mean-square error in a change was 9%.", "g_per_cm3": 5.16}, "resistivity": {"method": "Calculated by the Kubo–Greenwood formula, in r²SCAN without spin, by our plane-wave PAW DFT code, at 500 eV on a shifted 3×3×3 mesh. The formula's delta function is broadened to a half-width of 0.1 eV at 1/e of its height. The cells' conductivities are averaged over the axes and then over the cells. The structure is VASP's relaxed one, with no thermal motion, so the temperature enters only by the Fermi function. Spin–orbit coupling, localisation beyond the cell, and a real sample's impurities, voids and surfaces are left out.", "known_error": "It narrowly missed our bar on 93 measured amorphous metals with under 40% of Mn, Fe and Co. It was about 10% low on average, and the root-mean-square error of the logarithm was 26% (32% among films), against 53% for one constant. By a split made afterwards, the 71 that are based on transition metals give 21% against 28%, with 83% of clearly different pairs in the right order, where our bar is 85%. All ten that measure over 300 µΩ cm came out at 0.4 to 0.7 of that. Only one of the 93 held nitrogen, and none was a boride or phosphide of an early transition metal.", "numerical_tests": "In tests on other cells, a 4×4×4 mesh moved seven resistivities by −2 to +7%. In PBEsol, 200 atoms moved three glasses' by about 1%, and raised a better conductor's by 19%. Our own sum on VASP's matrix elements agreed within 3% in three cells, in r²SCAN and PBEsol.", "cautions": ["Some of these results are doubtful; see the notes after them."], "at_300_k_microohm_cm": 180.0, "its_standard_error_over_the_cells": 3.0, "by_cell_microohm_cm": {"1": 181.0, "2": 184.0, "3": 176.0, "4": 178.0, "5": 191.0, "6": 172.0}, "at_other_broadenings_microohm_cm": {"0.05 eV": 186.0, "0.2 eV": 172.0, "0.4 eV": 162.0}, "notes_on_the_results": {"cautions": ["In cells 1 and 5, Bragg reflections are stronger than in most of our glasses, and such partial order can lower the resistivity.", "In cells 1, 2, 3, 4 and 5, the program found no broadening at which the conductivity is level at 300 K.", "Among the checked alloys that were calculated at 100 to 200 µΩ cm, one constant did as well as this method (22%), so a small difference from another such alloy may not be real."]}}, "thermal_conductivity": {"method": "The electrons' part is from the same Kubo–Greenwood sums, in r²SCAN without spin, by our plane-wave PAW DFT code. The vibrations' part is by the harmonic theory of Allen and Feldman, in r²SCAN without spin, by our plane-wave PAW DFT code. That relaxed the atoms of cells 1 and 2 again, and found the force constants by perturbation theory, at 500 eV and Γ with the levels smeared by 0.2 eV. They were interpolated to 4×4×4 wavevectors, and the theory's delta function was given a standard deviation of 0.57 to 0.58 meV. The structure is frozen at every temperature. Anharmonicity and the long free paths of sound waves are left out.", "known_error": "It failed our check on 17 totals from laboratories, with a root-mean-square error of the logarithm of 44%, against 42% for a guess from one resistivity for all. Without one paper's three Fe–Sn films, whose values are indirect, those are 27 and 39%. By a split made afterwards, the seven non-magnetic ones, all bulk glasses of Zr or Pd, give 9 and 15%, but are too few to judge by. The electrons' part has the resistivity's error. In five non-magnetic glasses the vibrations' part was 0.4 to 0.8 of what the measured total leaves after the Wiedemann–Franz law. Only room temperature was compared.", "total_at_300_k_w_per_m_k": 4.81, "electrons_part_at_300_k_w_per_m_k": 4.15, "their_lorenz_number_v2_per_k2": 2.49e-08, "vibrations_part_at_300_k_w_per_m_k": 0.67, "total_by_temperature_w_per_m_k": {"100 K": 1.87, "150 K": 2.63, "200 K": 3.36, "250 K": 4.09, "300 K": 4.81, "400 K": 6.28, "500 K": 7.76, "600 K": 9.25}}, "thermopower": {"method": "The same Kubo–Greenwood sums, in r²SCAN without spin, by our plane-wave PAW DFT code.", "known_error": "It isn't converged in the mesh or the broadening, and halving or doubling that flipped its sign in about a third of 270 alloys. In three papers' nine glasses, eight of them based on Ca or Ga, its sign was right, and its root-mean-square error was 4 µV/K, against 6 for guessing zero. It didn't follow their changes with composition.", "at_300_k_microvolt_per_k": 2.3, "its_standard_error_over_the_cells": 0.7, "at_other_broadenings_microvolt_per_k": {"0.05 eV": 3.5, "0.2 eV": 1.6}}, "density_of_states": {"method": "Our sums over the same levels, in r²SCAN without spin, by our plane-wave PAW DFT code, each broadened by exp(−x²/s²) with s = 0.15 eV, and counting both spins.", "known_error": "It wasn't checked against measurements. A measured Sommerfeld coefficient is larger than the bare one, by the electrons' coupling to vibrations and spins.", "at_the_fermi_level_per_ev_and_atom": 1.1, "bare_sommerfeld_coefficient_mj_per_k2_and_mole_of_atoms": 2.7, "by_depth_below_the_fermi_level_per_ev_and_atom": {"0.5 eV": 1.38, "1 eV": 1.35, "1.5 eV": 1.1, "2 eV": 0.92, "2.5 eV": 0.75, "3 eV": 0.46, "3.5 eV": 0.32, "4 eV": 0.23, "4.5 eV": 0.14, "5 eV": 0.06, "5.5 eV": 0.1, "6 eV": 0.16, "6.5 eV": 0.09, "7 eV": 0.06, "7.5 eV": 0.02, "8 eV": 0.0}}, "thermodynamics": {"method": "Our harmonic sums over the modes of cells 1 and 2, in r²SCAN without spin, by our plane-wave PAW DFT code, at constant volume and with no part for electrons or spins.", "known_error": "They weren't checked against measurements. They leave out anharmonicity, expansion, the glass transition and the configurational entropy.", "heat_capacity_j_per_g_k": {"100 K": 0.254, "150 K": 0.327, "200 K": 0.363, "250 K": 0.382, "300 K": 0.393, "400 K": 0.405, "500 K": 0.411, "600 K": 0.414}, "vibrational_entropy_at_300_k_j_per_k_and_mole_of_atoms": 32.7, "zero_point_energy_mev_per_atom": 32.9}, "notes_on_the_results": {"remarks": ["5 of the 6 melts showed Bragg peaks at first, and ended amorphous only when cooled again, faster."]}, "run_times": ["r²SCAN ground state and Kubo–Greenwood sums in our DFT code, 6 runs (100 atoms): 290 to 340 s each on 16 vCPUs (AMD EPYC).", "r²SCAN relaxation, perturbation theory and Allen–Feldman sums in our DFT code, 2 runs (100 atoms): 2,792 to 2,986 s each on 16 vCPUs (AMD EPYC)."]}